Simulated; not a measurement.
{"formula": "CaCl2·4H2O", "space_group": "P-1", "property": "band gap", "method": {"name": "HSE06, without phonons or spin–orbit coupling, but for the values that name the coupling", "program": "dft"}, "structure": {"cell": {"a": 6.229, "b": 6.529, "c": 8.24, "alpha": 93.65, "beta": 96.1, "gamma": 110.53}, "sites": [["Ca", "2i", 0.0049, 0.3813, 0.2453], ["O", "2i", 0.1824, 0.6858, 0.4724], ["O", "2i", 0.2576, 0.2626, 0.0821], ["O", "2i", 0.239, 0.9876, 0.7739], ["O", "2i", 0.3013, 0.482, 0.7811], ["H", "2i", 0.185, 0.8251, 0.4346], ["H", "2i", 0.241, 0.2876, 0.9667], ["H", "2i", 0.2373, 0.1073, 0.083], ["H", "2i", 0.2374, 0.0558, 0.672], ["H", "2i", 0.3219, 0.4093, 0.6797], ["H", "2i", 0.3472, 0.7116, 0.5028], ["H", "2i", 0.4007, 0.0498, 0.8247], ["H", "2i", 0.4574, 0.5807, 0.8312], ["Cl", "2i", 0.2382, 0.7572, 0.093], ["Cl", "2i", 0.284, 0.2084, 0.4502]], "relaxed_in": "r²SCAN+rVV10", "starting_structure": "a calculated one from the Materials Project"}, "values": {"band_gap_eV": 6.79, "gap_type": "direct", "valence_top_at": "Γ", "conduction_bottom_at": "Γ", "least_direct_gap_eV": 6.79, "band_gap_with_spin_orbit_eV": 6.78}, "ground_state": {"method": "r²SCAN+rVV10", "program": "dft", "energy_above_hull_meV_per_atom": 0, "band_gap_eV": 5.87, "magnetic_order": "none"}, "notes_on_the_results": {"notes": ["The gap with spin–orbit coupling is HSE06's, less the 0.01 eV that the coupling takes from the gap in r²SCAN on this structure."], "on_the_method": {"known_error": "In our tests on 19 crystals other than halides to which it gave over 6 eV, HSE06 missed the measured gap, mostly an edge of absorption, by 0.65 eV on average, and was usually too narrow."}}, "run_times": {"this_property": ["HSE06 single point with band energies (30 atoms, 18 k-points, bands at 6 k-points): 34 s on 16 vCPUs (Intel Xeon).", "r²SCAN single point, 2 runs (30 atoms): 13 s (40 k-points) and 17 s (120 k-points) on 16 vCPUs (Intel Xeon).", "r²SCAN single point with band energies, 2 runs (30 atoms, 40 k-points): 8 s (bands at 15 k-points) and 29 s (bands at 144 k-points) on 16 vCPUs (Intel Xeon).", "r²SCAN+SOC single point with band energies (30 atoms, 40 k-points, with a search for the band edges over many further k-points): 30 s on 16 vCPUs (Intel Xeon).", "Together these used 35 vCPU-minutes.", "Of these, the runs added for a study of the band edges with spin–orbit coupling (methods run: r²SCAN, r²SCAN+SOC) used 26 vCPU-minutes.", "A calculation may also rest on runs that weren't added for it."]}}